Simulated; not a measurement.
{"material": "Fm-3m HfN(100) on Pa-3 CuS₂(100)", "family": "joints between two conductors", "design": {"substrate": "CuS2", "film": "HfN", "fit": 1}, "method": "One abrupt interface between two stoichiometric slabs in vacuum, at 0 K, with the film strained to the substrate. Indices are on the axes of each space group's standard setting. Each crystal was relaxed beforehand in r²SCAN+rVV10 in VASP. The learned potential PET-MAD ranked its faces and endings, and with D3 chose the arrangement, and but for magnetic metals and some other magnets set the film's thinning and inner displacements and each slab's far face, which DFT holds as they are. r²SCAN+rVV10 in our DFT code (PAW, 480 eV, dipole correction) relaxed up to 6 Å on each side of the interface, and the same atoms of each slab alone, for up to three pairs of endings. The values are those of the pair with the highest work of separation less the cost of its two cuts, which is the potential's less what the bare slabs gain in DFT.", "check_against_measurements": {"summary": "The works were compared with published values for 30 pairs. The 6 pairs of solid elements, whose values rest on estimated surface energies, were 0.27 J/m² off (root mean square), but the 24 of a metal on a carbide, nitride or boride, mostly measured as liquid drops and then raised by 28% (the median by which the solid metals' calculated surface energies exceed their liquids' measured surface tensions), were 1.3 J/m² too high on average, and their differences hardly beat predicting none (1.15 against 1.26 J/m²). The work functions of 41 faces, nearly all of elements, were 0.31 eV off, and 0.11 eV too low on average. Works between other compounds, and the distance, are unchecked. About a fifth of the library was added after this comparison: most of its magnets, ordered alloys and semimetals, every crystal of over 24 atoms, and those with Pr, Nd or a noble gas.", "properties": {"work of separation": {"bar": "missed, with an error in a change of 1.18 J/m², against a bar of 0.45 and 1.44 for predicting no change", "least_change_taken_as_resolved": "1.45 J/m²"}, "contact potential": {"bar": "missed, with an error in a change of 0.41 eV, against a bar of 0.30 and 0.82 for predicting no change", "least_change_taken_as_resolved": "0.45 eV"}}}, "warnings": ["Nothing tests how far the two crystals would react in time, or whether this interface could be grown. Other faces, endings or oxygen contents can give very different values."], "caution": "Some of these results are doubtful; see the notes after them.", "substrate": {"formula": "CuS2", "space_group": "Pa-3", "lattice_lengths_A": [5.761, 5.761, 5.761], "face": "(100)", "cells_in_the_ending": 1, "outer_planes_before_relaxing": "S₂, Cu₂ at 0.6 Å, S₂ at 1.2 Å, S₂ at 2.9 Å", "on_the_relaxed_bare_face": "each element's outermost atom lies at a depth of 0.0 Å for S and 0.7 Å for Cu", "bare_work_function_eV": 5.33}, "film": {"formula": "HfN", "space_group": "Fm-3m", "lattice_lengths_A": [4.514, 4.514, 4.514], "face": "(100)", "cells_in_the_ending": 1, "outer_planes_before_relaxing": "HfN, HfN at 2.3 Å", "on_the_relaxed_bare_face": "each element's outermost atom lies at a depth of 0.0 Å for N and 0.2 Å for Hf", "note": "The lattice lengths are the unstrained crystal's, and the bare levels the strained film's.", "bare_work_function_eV": 2.18}, "fit": "13 cells of HfN(100) on 4 of CuS₂(100), with [05-1] along [010], in 132.7 Å² and 252 atoms; the film is strained by +0.1% and +0.1% in the plane and +0.2% along its normal", "values": {"work_of_separation_J_per_m2": 2.39, "shortest_distance_across_A": 2.44, "contact_potential_eV": -3.14}, "standard_errors": {}, "definitions": {"work_of_separation_J_per_m2": "The energy to part the interface into two relaxed slabs, with the film still strained.", "shortest_distance_across_A": "The shortest distance between an atom of the substrate and one of the film.", "contact_potential_eV": "The film's work function less the substrate's, on the bare faces that join."}, "search": ["the learned potential PET-MAD, with D3's dispersion, relaxed 32 placings, and has a work of separation of 2.35 J/m² for this one", "CuS₂ ends, before relaxing and in one cell of its face, in S₂, Cu₂ at 0.6 Å, S₂ at 1.2 Å, S₂ at 2.9 Å", "HfN ends, before relaxing and in one cell of its face, in HfN, HfN at 2.3 Å"], "other_endings": [], "bonding": "shortest distance across 2.44 Å (Hf–S, the film's atom first); contacts within 1.17 times their covalent radii and 0.7 Å of both atoms' shortest: Hf–S 14.3 per nm² at 2.44–3.20 Å, Hf–Cu 0.8 per nm² at 2.93 Å", "structure": {"cell_A": [[11.521, 0.0, 0.0], [0.0, 11.521, 0.0], [0.0, 0.0, 38.4]], "symbols": "S S Cu Cu S S S S Cu Cu S S S S Cu Cu S S S S Cu Cu S S S S Cu Cu S S S S Cu Cu S S S S Cu Cu S S S S Cu Cu S S S S Cu Cu S S S S Cu Cu S S S S Cu Cu S S S S Cu Cu S S S S Cu Cu S S S S Cu Cu S S S S Cu Cu S S S S Cu Cu S S Hf N Hf N Hf N Hf N Hf N Hf N Hf N Hf N Hf N Hf N Hf N Hf N Hf N Hf N Hf N Hf N Hf N Hf N Hf N Hf N Hf N Hf N Hf N Hf N Hf N Hf N Hf N Hf N Hf N Hf N Hf N Hf N Hf N Hf N Hf N Hf N Hf N Hf N Hf N Hf N Hf N Hf N Hf N Hf N Hf N Hf N Hf N Hf N Hf N Hf N Hf N Hf N Hf N Hf N Hf N Hf N Hf N Hf N Hf N Hf N Hf N Hf N Hf N Hf N Hf N Hf N Hf N Hf N Hf N Hf N Hf N Hf N Hf N Hf N Hf N Hf N Hf N Hf N", "substrate_atoms": 96, "positions_from_the_learned_potential_A": [[3.49, 3.61, 7.23], [5.15, 0.73, 7.23], [11.41, 2.95, 8.02], [2.98, 0.07, 8.02], [2.28, 2.37, 8.29], [0.6, 5.25, 8.3], [3.48, 5.16, 10.2], [5.16, 2.27, 10.2], [0.02, 11.52, 10.7], [2.85, 2.88, 10.7], [2.29, 0.59, 11.33], [0.59, 3.47, 11.33], [3.45, 3.41, 13.07], [5.17, 0.59, 13.19], [0.0, 2.85, 13.5], [2.86, 11.45, 13.69], [2.21, 2.19, 14.17], [0.48, 5.06, 14.3], [3.43, 5.13, 15.84], [4.48, 2.24, 17.16], [11.1, 10.78, 16.41], [2.64, 3.07, 16.18], [2.32, 0.25, 17.51], [0.7, 3.2, 17.26], [3.49, 9.37, 7.23], [5.15, 6.49, 7.23], [11.41, 8.71, 8.02], [2.98, 5.83, 8.02], [2.28, 8.13, 8.29], [0.6, 11.01, 8.3], [3.48, 10.92, 10.2], [5.16, 8.03, 10.2], [0.02, 5.76, 10.7], [2.85, 8.64, 10.7], [2.29, 6.35, 11.33], [0.59, 9.23, 11.33], [3.45, 9.22, 13.08], [5.21, 6.33, 13.01], [0.01, 8.64, 13.5], [2.85, 5.74, 13.63], [2.21, 7.99, 14.15], [0.51, 10.84, 14.34], [3.52, 10.72, 16.2], [5.14, 7.86, 15.96], [11.24, 5.05, 16.44], [2.91, 8.46, 16.34], [2.54, 6.33, 17.23], [0.81, 8.95, 17.2], [9.25, 3.61, 7.23], [10.91, 0.73, 7.23], [5.65, 2.95, 8.02], [8.74, 0.07, 8.02], [8.04, 2.37, 8.29], [6.36, 5.25, 8.3], [9.24, 5.16, 10.2], [10.92, 2.27, 10.2], [5.79, 11.52, 10.7], [8.61, 2.88, 10.7], [8.05, 0.59, 11.33], [6.35, 3.47, 11.33], [9.26, 3.47, 13.27], [10.87, 0.59, 13.22], [5.8, 2.83, 13.48], [8.57, 0.0, 13.54], [8.06, 2.22, 14.39], [6.41, 5.06, 14.08], [9.12, 4.49, 17.28], [10.83, 1.43, 17.17], [5.49, 0.28, 16.26], [8.82, 2.21, 16.53], [7.26, 0.87, 17.48], [5.94, 3.75, 17.44], [9.25, 9.37, 7.23], [10.91, 6.49, 7.23], [5.65, 8.71, 8.02], [8.74, 5.83, 8.02], [8.04, 8.13, 8.29], [6.36, 11.01, 8.3], [9.24, 10.92, 10.2], [10.92, 8.03, 10.2], [5.79, 5.76, 10.7], [8.61, 8.64, 10.7], [8.05, 6.35, 11.33], [6.35, 9.23, 11.33], [9.26, 9.24, 13.19], [10.87, 6.35, 13.2], [5.79, 8.62, 13.71], [8.61, 5.75, 13.49], [8.12, 7.96, 14.3], [6.4, 10.9, 14.33], [9.16, 10.01, 17.21], [11.05, 7.25, 17.09], [5.7, 5.62, 16.14], [9.01, 7.93, 16.37], [7.8, 6.21, 17.18], [6.03, 8.7, 17.61], [7.67, 4.85, 30.97], [8.11, 2.64, 31.17], [8.11, 2.64, 28.81], [7.67, 4.85, 28.84], [7.67, 4.85, 26.56], [8.11, 2.64, 26.56], [8.11, 2.64, 24.34], [7.66, 4.85, 24.33], [7.65, 4.84, 22.07], [8.09, 2.64, 22.01], [7.96, 2.66, 19.27], [7.62, 4.83, 19.92], [0.58, 5.74, 30.97], [1.02, 3.52, 31.17], [1.02, 3.52, 28.81], [0.58, 5.74, 28.84], [0.58, 5.74, 26.56], [1.02, 3.52, 26.56], [1.02, 3.53, 24.3], [0.57, 5.74, 24.33], [0.56, 5.75, 22.05], [0.99, 3.52, 22.0], [1.01, 3.54, 19.76], [0.54, 5.72, 19.84], [9.44, 7.51, 30.97], [9.88, 5.3, 31.17], [9.88, 5.3, 28.81], [9.44, 7.51, 28.84], [9.44, 7.51, 26.56], [9.88, 5.3, 26.56], [9.88, 5.3, 24.3], [9.44, 7.51, 24.32], [9.43, 7.52, 22.03], [9.86, 5.3, 21.95], [9.83, 5.26, 19.71], [9.42, 7.52, 19.84], [5.01, 6.63, 30.97], [5.45, 4.41, 31.17], [5.45, 4.41, 28.81], [5.01, 6.62, 28.84], [5.01, 6.63, 26.56], [5.45, 4.41, 26.56], [5.44, 4.41, 24.31], [5.01, 6.62, 24.33], [5.01, 6.62, 22.06], [5.44, 4.39, 22.02], [5.4, 4.4, 19.82], [5.01, 6.59, 19.84], [2.35, 8.4, 30.97], [2.79, 6.18, 31.17], [2.79, 6.18, 28.81], [2.35, 8.4, 28.84], [2.35, 8.4, 26.56], [2.79, 6.18, 26.56], [2.79, 6.18, 24.29], [2.35, 8.39, 24.33], [2.34, 8.38, 22.06], [2.79, 6.17, 21.99], [2.79, 6.16, 19.72], [2.39, 8.39, 19.84], [11.21, 10.17, 30.97], [0.13, 7.95, 31.17], [0.13, 7.95, 28.81], [11.21, 10.17, 28.84], [11.21, 10.17, 26.56], [0.13, 7.95, 26.56], [0.13, 7.95, 24.3], [11.21, 10.17, 24.33], [11.21, 10.16, 22.06], [0.13, 7.95, 21.94], [0.13, 7.93, 19.51], [11.22, 10.2, 19.88], [8.55, 0.42, 30.97], [9.0, 9.73, 31.17], [9.0, 9.73, 28.81], [8.55, 0.42, 28.84], [8.55, 0.42, 26.56], [8.99, 9.73, 26.56], [9.0, 9.72, 24.32], [8.55, 0.42, 24.34], [8.56, 0.45, 22.08], [9.01, 9.74, 22.0], [9.05, 9.75, 19.62], [8.61, 0.45, 19.94], [6.78, 9.28, 30.97], [7.22, 7.07, 31.17], [7.22, 7.07, 28.81], [6.78, 9.28, 28.84], [6.78, 9.28, 26.56], [7.22, 7.07, 26.56], [7.22, 7.07, 24.31], [6.78, 9.28, 24.34], [6.81, 9.28, 22.08], [7.22, 7.07, 21.94], [7.2, 7.09, 19.53], [6.86, 9.34, 19.92], [4.12, 11.06, 30.97], [4.57, 8.84, 31.17], [4.56, 8.84, 28.81], [4.12, 11.06, 28.84], [4.12, 11.06, 26.56], [4.56, 8.84, 26.56], [4.56, 8.84, 24.29], [4.12, 11.05, 24.33], [4.14, 11.06, 22.05], [4.59, 8.84, 21.95], [4.58, 8.83, 19.73], [4.19, 11.02, 19.84], [1.46, 1.31, 30.97], [1.91, 10.61, 31.17], [1.91, 10.61, 28.81], [1.46, 1.31, 28.84], [1.46, 1.31, 26.56], [1.9, 10.61, 26.56], [1.91, 10.61, 24.29], [1.46, 1.3, 24.34], [1.47, 1.3, 22.07], [1.92, 10.61, 21.95], [1.89, 10.56, 19.71], [1.42, 1.32, 19.9], [10.33, 3.08, 30.97], [10.77, 0.86, 31.17], [10.77, 0.86, 28.81], [10.33, 3.08, 28.84], [10.32, 3.08, 26.56], [10.77, 0.86, 26.56], [10.77, 0.87, 24.31], [10.32, 3.08, 24.33], [10.27, 3.08, 22.06], [10.77, 0.87, 21.99], [10.74, 0.92, 19.74], [10.26, 3.08, 19.89], [5.9, 2.19, 30.97], [6.34, 11.5, 31.17], [6.34, 11.5, 28.81], [5.89, 2.19, 28.84], [5.89, 2.19, 26.56], [6.34, 11.5, 26.56], [6.33, 11.5, 24.31], [5.89, 2.19, 24.34], [5.9, 2.18, 22.08], [6.36, 11.5, 21.97], [6.39, 0.0, 19.68], [5.87, 2.17, 19.96], [3.24, 3.97, 30.97], [3.68, 1.75, 31.17], [3.68, 1.75, 28.81], [3.24, 3.97, 28.84], [3.23, 3.97, 26.56], [3.68, 1.75, 26.56], [3.67, 1.74, 24.3], [3.23, 3.96, 24.33], [3.21, 3.94, 22.06], [3.68, 1.73, 21.94], [3.63, 1.67, 19.52], [3.21, 3.92, 19.81]], "relaxed_positions_A": [[3.49, 3.61, 7.23], [5.15, 0.73, 7.23], [11.41, 2.95, 8.02], [2.98, 0.07, 8.02], [2.28, 2.37, 8.29], [0.6, 5.25, 8.3], [3.48, 5.16, 10.2], [5.16, 2.27, 10.2], [0.02, 11.52, 10.7], [2.85, 2.88, 10.7], [2.29, 0.59, 11.33], [0.59, 3.47, 11.33], [3.45, 3.4, 13.05], [5.21, 0.59, 13.14], [-0.0, 2.86, 13.51], [2.88, 11.48, 13.68], [2.21, 2.19, 14.18], [0.49, 5.07, 14.27], [3.45, 5.13, 15.77], [4.46, 2.27, 17.2], [11.05, 10.81, 16.38], [2.63, 3.08, 16.19], [2.32, 0.26, 17.51], [0.7, 3.26, 17.28], [3.49, 9.37, 7.23], [5.15, 6.49, 7.23], [11.41, 8.71, 8.02], [2.98, 5.83, 8.02], [2.28, 8.13, 8.29], [0.6, 11.01, 8.3], [3.48, 10.92, 10.2], [5.16, 8.03, 10.2], [0.02, 5.76, 10.7], [2.85, 8.64, 10.7], [2.29, 6.35, 11.33], [0.59, 9.23, 11.33], [3.42, 9.23, 13.05], [5.23, 6.32, 12.97], [-0.0, 8.66, 13.5], [2.85, 5.76, 13.59], [2.19, 8.01, 14.13], [0.5, 10.84, 14.34], [3.53, 10.72, 16.19], [5.15, 7.91, 15.9], [11.22, 5.08, 16.38], [2.92, 8.44, 16.33], [2.59, 6.32, 17.22], [0.82, 8.97, 17.19], [9.25, 3.61, 7.23], [10.91, 0.73, 7.23], [5.65, 2.95, 8.02], [8.74, 0.07, 8.02], [8.04, 2.37, 8.29], [6.36, 5.25, 8.3], [9.24, 5.16, 10.2], [10.92, 2.27, 10.2], [5.79, 11.52, 10.7], [8.61, 2.88, 10.7], [8.05, 0.59, 11.33], [6.35, 3.47, 11.33], [9.25, 3.46, 13.23], [10.88, 0.58, 13.19], [5.83, 2.85, 13.49], [8.59, 0.01, 13.55], [8.05, 2.22, 14.37], [6.44, 5.08, 14.06], [9.14, 4.54, 17.28], [10.8, 1.45, 17.16], [5.49, 0.31, 16.28], [8.81, 2.23, 16.51], [7.26, 0.9, 17.49], [5.93, 3.76, 17.44], [9.25, 9.37, 7.23], [10.91, 6.49, 7.23], [5.65, 8.71, 8.02], [8.74, 5.83, 8.02], [8.04, 8.13, 8.29], [6.36, 11.01, 8.3], [9.24, 10.92, 10.2], [10.92, 8.03, 10.2], [5.79, 5.76, 10.7], [8.61, 8.64, 10.7], [8.05, 6.35, 11.33], [6.35, 9.23, 11.33], [9.25, 9.23, 13.12], [10.88, 6.34, 13.14], [5.83, 8.64, 13.67], [8.63, 5.75, 13.5], [8.14, 7.96, 14.28], [6.41, 10.93, 14.33], [9.15, 10.03, 17.22], [11.07, 7.28, 17.09], [5.71, 5.65, 16.12], [9.03, 7.96, 16.35], [7.8, 6.24, 17.2], [6.03, 8.72, 17.6], [7.66, 4.85, 30.99], [8.11, 2.63, 31.19], [8.1, 2.63, 28.83], [7.66, 4.85, 28.85], [7.66, 4.85, 26.58], [8.1, 2.63, 26.58], [8.1, 2.63, 24.35], [7.66, 4.84, 24.37], [7.65, 4.84, 22.09], [8.09, 2.64, 22.06], [7.97, 2.65, 19.29], [7.62, 4.82, 19.94], [0.57, 5.74, 30.99], [1.02, 3.52, 31.19], [1.01, 3.52, 28.83], [0.57, 5.73, 28.85], [0.57, 5.74, 26.58], [1.01, 3.52, 26.58], [1.01, 3.52, 24.29], [0.57, 5.74, 24.37], [0.56, 5.75, 22.09], [0.99, 3.52, 22.0], [1.02, 3.54, 19.78], [0.54, 5.73, 19.87], [9.44, 7.51, 30.99], [9.88, 5.29, 31.19], [9.88, 5.29, 28.83], [9.44, 7.51, 28.85], [9.43, 7.51, 26.58], [9.88, 5.29, 26.58], [9.87, 5.3, 24.29], [9.44, 7.51, 24.36], [9.43, 7.52, 22.07], [9.86, 5.3, 21.96], [9.83, 5.26, 19.76], [9.42, 7.52, 19.87], [5.0, 6.62, 30.99], [5.45, 4.41, 31.19], [5.45, 4.41, 28.83], [5.0, 6.62, 28.85], [5.0, 6.62, 26.58], [5.45, 4.41, 26.58], [5.44, 4.41, 24.31], [5.0, 6.62, 24.37], [5.01, 6.63, 22.1], [5.43, 4.4, 22.03], [5.41, 4.4, 19.83], [5.01, 6.59, 19.87], [2.35, 8.39, 30.99], [2.79, 6.18, 31.19], [2.79, 6.18, 28.83], [2.35, 8.39, 28.85], [2.34, 8.39, 26.58], [2.79, 6.18, 26.58], [2.78, 6.18, 24.28], [2.34, 8.39, 24.37], [2.35, 8.38, 22.09], [2.79, 6.17, 21.99], [2.8, 6.16, 19.75], [2.38, 8.38, 19.86], [11.21, 10.17, 30.99], [0.13, 7.95, 31.19], [0.13, 7.95, 28.83], [11.21, 10.17, 28.85], [11.21, 10.17, 26.58], [0.13, 7.95, 26.58], [0.13, 7.95, 24.3], [11.21, 10.17, 24.36], [11.21, 10.16, 22.09], [0.13, 7.95, 21.94], [0.13, 7.93, 19.55], [11.21, 10.2, 19.9], [8.55, 0.42, 30.99], [8.99, 9.72, 31.19], [8.99, 9.72, 28.83], [8.55, 0.42, 28.85], [8.55, 0.42, 26.58], [8.99, 9.72, 26.58], [9.0, 9.72, 24.32], [8.55, 0.42, 24.36], [8.55, 0.44, 22.09], [9.01, 9.74, 22.0], [9.04, 9.74, 19.65], [8.6, 0.47, 19.95], [6.78, 9.28, 30.99], [7.22, 7.06, 31.19], [7.22, 7.06, 28.83], [6.78, 9.28, 28.85], [6.77, 9.28, 26.58], [7.22, 7.06, 26.58], [7.22, 7.07, 24.31], [6.78, 9.28, 24.37], [6.81, 9.28, 22.1], [7.22, 7.07, 21.95], [7.2, 7.09, 19.57], [6.85, 9.33, 19.94], [4.12, 11.05, 30.99], [4.56, 8.84, 31.19], [4.56, 8.84, 28.83], [4.12, 11.05, 28.85], [4.12, 11.05, 26.58], [4.56, 8.84, 26.58], [4.57, 8.83, 24.28], [4.12, 11.05, 24.37], [4.13, 11.05, 22.08], [4.58, 8.84, 21.95], [4.58, 8.83, 19.75], [4.18, 11.03, 19.87], [1.46, 1.3, 30.99], [1.9, 10.61, 31.19], [1.9, 10.61, 28.83], [1.46, 1.3, 28.85], [1.46, 1.3, 26.58], [1.9, 10.61, 26.58], [1.9, 10.61, 24.28], [1.46, 1.3, 24.37], [1.46, 1.31, 22.1], [1.91, 10.61, 21.95], [1.89, 10.57, 19.74], [1.42, 1.33, 19.92], [10.32, 3.08, 30.99], [10.77, 0.86, 31.19], [10.76, 0.86, 28.83], [10.32, 3.08, 28.85], [10.32, 3.08, 26.58], [10.76, 0.86, 26.58], [10.77, 0.87, 24.31], [10.31, 3.08, 24.36], [10.28, 3.08, 22.09], [10.76, 0.87, 22.0], [10.73, 0.91, 19.74], [10.24, 3.08, 19.91], [5.89, 2.19, 30.99], [6.33, 11.5, 31.19], [6.33, 11.5, 28.83], [5.89, 2.19, 28.85], [5.89, 2.19, 26.58], [6.33, 11.5, 26.58], [6.33, 11.49, 24.32], [5.89, 2.19, 24.37], [5.89, 2.17, 22.1], [6.35, 11.5, 21.98], [6.38, 0.0, 19.68], [5.89, 2.17, 19.98], [3.23, 3.96, 30.99], [3.68, 1.75, 31.19], [3.67, 1.75, 28.83], [3.23, 3.96, 28.85], [3.23, 3.96, 26.58], [3.67, 1.75, 26.58], [3.67, 1.74, 24.31], [3.23, 3.96, 24.37], [3.21, 3.94, 22.1], [3.67, 1.74, 21.95], [3.64, 1.68, 19.58], [3.21, 3.93, 19.85]], "largest_force_eV_per_A": 0.019}, "notes_on_the_results": {"warnings": ["The joined cell has rearranged, moving an atom of S in CuS₂ by 1.6 Å, and another search could end elsewhere.", "The crystals have begun to react or mix, and the values include that. These atoms have lost at least half of their shortest bonds to their own crystal, and are bonded to the other: 2 S of CuS₂ (from S to Hf)."]}, "run_times": ["structure search with the learned potential PET-MAD and D3 (252 atoms): 250 s on 16 vCPUs (Intel Xeon).", "r²SCAN+rVV10 relaxation of a slab in our DFT code, 3 runs (96 to 252 atoms): 42 to 1,449 s each on 16 vCPUs (AMD EPYC).", "r²SCAN+rVV10 single point of a slab in our DFT code (252 atoms): 591 s on 60 vCPUs (AMD EPYC).", "r²SCAN+rVV10 single point of a slab in our DFT code, 2 runs (96 to 156 atoms): 65 to 745 s each on 16 vCPUs (AMD EPYC, Intel Xeon)."]}